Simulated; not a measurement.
{"series": "Permittivity and gap: perovskite ATiO₃ with 4 Ca for A and 4 Hf for Ti in 8 formula units, with its cations in a quasi-random order, stress-free", "what_changes": "A", "about": "These values are gathered from the members' own records, and the series may have further members that aren't given here. A pair of members is compared in the methods that have both. The methods disagree on it if two put it in opposite orders, each by more than any stated margin, and it's otherwise too close to tell if one is within that margin. Signs are counted likewise. A percentage is null where the mean size is within the margin. Agreement between methods doesn't show that they're right.", "quantities": [{"quantity": "1000 over the mean static permittivity", "methods_and_checks": [{"for": ["Ba"], "about": "DFT in VASP at 0 K, in small ordered cells, from structures that the learned potential PET-MAD proposed. Each functional has its own relaxations. A ferroelectric cell's permittivity is that of one frozen domain. So a dopant or strain that makes it more polar can lower it here, and yet raise it at room temperature, by bringing the Curie point nearer. No such permittivity has a check against measurements. Of the checks against measurements that bear on such cells, r²SCAN+rVV10 passed 2 and missed 3, as the members' records say. It missed the check of changes with doping and alloying. A doped cell is one arrangement in one shape of cell, either of which can decide the sign of a change."}, {"for": ["Sr"], "about": "DFT in VASP at 0 K, in small ordered cells, from structures that the learned potential PET-MAD proposed. Each functional has its own relaxations. A ferroelectric cell's permittivity is that of one frozen domain. So a dopant or strain that makes it more polar can lower it here, and yet raise it at room temperature, by bringing the Curie point nearer. No such permittivity has a check against measurements. Of the checks against measurements that bear on such cells, r²SCAN+rVV10 passed 2 and missed 3, as the members' records say. It missed the check of changes with doping and alloying. A doped cell is one arrangement in one shape of cell, either of which can decide the sign of a change. Undoped SrTiO₃ is slightly ferroelectric here in r²SCAN+rVV10 and PBEsol, but not in the LDA, so a change that undoes this can raise its permittivity. The real crystal isn't polar even when cold, because of its ions' quantum motion, which is left out here."}], "members": [{"member": "Ba", "note": "As the cell repeats, its added Ca and Hf atoms form an endless network of sites under 4 Å apart. Its own record lists a doubt."}, {"member": "Sr", "note": "As the cell repeats, its added Ca and Hf atoms form an endless network of sites under 4 Å apart. By formal charges, its ions' shifts give a polarisation in µC/cm² of 8.5 in r²SCAN+rVV10, 8.3 in PBEsol and 7 in the LDA. Its own record lists a doubt.", "r²SCAN+rVV10": 15.6, "PBEsol": 16.7, "LDA": 16.5}]}, {"quantity": "the permittivity between fields of ±1 MV/cm along the most polarisable axis", "methods_and_checks": ["DFT in VASP at 0 K, in small ordered cells, from structures that the learned potential PET-MAD proposed. Each functional has its own relaxations. Of the checks against measurements that bear on such cells, r²SCAN+rVV10 passed none and missed 1, as the members' records say. A doped cell is one arrangement in one shape of cell, either of which can decide the sign of a change."], "members": [{"member": "Ba", "note": "As the cell repeats, its added Ca and Hf atoms form an endless network of sites under 4 Å apart. The field switches it in r²SCAN+rVV10 and PBEsol. Its own record lists a doubt."}, {"member": "Sr", "note": "As the cell repeats, its added Ca and Hf atoms form an endless network of sites under 4 Å apart. The field switches it in r²SCAN+rVV10 and PBEsol. Its own record lists a doubt.", "r²SCAN+rVV10": 87.0, "PBEsol": 99.0, "LDA": 82.6}]}, {"quantity": "the gap, in eV", "methods_and_checks": ["DFT in VASP at 0 K, in small ordered cells, from structures that the learned potential PET-MAD proposed. Each functional has its own relaxations, but for the hybrids and any G₀W₀, which are on the r²SCAN+rVV10 structures. Of the checks against measurements that bear on such cells, HSE06 passed 1 and missed none, as the members' records say. A doped cell is one arrangement in one shape of cell, either of which can decide the sign of a change."], "members": [{"member": "Ba", "note": "As the cell repeats, its added Ca and Hf atoms form an endless network of sites under 4 Å apart. Its own record lists a doubt.", "r²SCAN+rVV10": 2.98, "PBEsol": 2.6, "LDA": 2.54, "HSE06": 4.14, "dielectric-dependent hybrid": 4.38}, {"member": "Sr", "note": "As the cell repeats, its added Ca and Hf atoms form an endless network of sites under 4 Å apart. Its own record lists a doubt.", "r²SCAN+rVV10": 3.07, "PBEsol": 2.72, "LDA": 2.62, "HSE06": 4.24, "dielectric-dependent hybrid": 4.47}], "agreement": {"margin": 0.02, "all methods": {"on_each_member's_sign": {"agree": 2, "disagree": 0}, "on_each_pair's_order": {"agree": 1, "disagree": 0}}, "PBEsol against r²SCAN+rVV10": {"on_each_member's_sign": {"agree": 2, "disagree": 0}, "on_each_pair's_order": {"agree": 1, "disagree": 0}, "mean_difference": -0.365, "mean_absolute_difference_as_percent_of_the_mean_size": 12.1, "mean_absolute_difference_in_changes_between_members_as_percent_of_their_mean_size": 33.3}, "LDA against r²SCAN+rVV10": {"on_each_member's_sign": {"agree": 2, "disagree": 0}, "on_each_pair's_order": {"agree": 1, "disagree": 0}, "mean_difference": -0.445, "mean_absolute_difference_as_percent_of_the_mean_size": 14.7, "mean_absolute_difference_in_changes_between_members_as_percent_of_their_mean_size": 11.1}, "HSE06 against r²SCAN+rVV10": {"on_each_member's_sign": {"agree": 2, "disagree": 0}, "on_each_pair's_order": {"agree": 1, "disagree": 0}, "mean_difference": 1.17, "mean_absolute_difference_as_percent_of_the_mean_size": 38.5, "mean_absolute_difference_in_changes_between_members_as_percent_of_their_mean_size": 11.1}, "dielectric-dependent hybrid against r²SCAN+rVV10": {"on_each_member's_sign": {"agree": 2, "disagree": 0}, "on_each_pair's_order": {"agree": 1, "disagree": 0}, "mean_difference": 1.4, "mean_absolute_difference_as_percent_of_the_mean_size": 46.3, "mean_absolute_difference_in_changes_between_members_as_percent_of_their_mean_size": 0.0}}}]}